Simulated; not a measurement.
{"formula": "SrBiSbO6", "space_group": "P-31m", "property": "random alloy", "of": {"alloy": "Sr(Bi1-xSbx)2O6", "x": 0.5}, "method": {"name": "r²SCAN on a special quasirandom cell of 126 atoms, at 0 K and without the entropy of mixing; the gap is HSE06's without spin–orbit coupling, self-consistent on one k-point, plus what a dense mesh adds in the end members, and with degenerate band edges averaged", "program": "The DFT code, and icet 4.0 for the arrangement", "known_error": "In our tests on 31 oxides and halides of Zn, Cd, Ga, In, Ge, Sn or Sb, HSE06's gap was nearly always narrower than the measured one, by 0.55 eV on average; in 15 alloys, mostly of tetrahedral semiconductors, its bowing was 0.2 eV off on average."}, "notes": ["The distances are means over each shared site's 6 nearest atoms.", "Coordinates of k are in the reciprocal axes of the conventional cell."], "values": {"band_gap_eV": 3.27, "band_gap_with_spin_orbit_eV": 3.29, "gap_type": "indirect", "valence_top_at": "near k = (0.33, 0.33, 0.24)", "conduction_bottom_at": "Γ", "least_direct_gap_eV": 3.45, "bowing_at_this_x_eV": 2.11, "end_members_gaps_in_this_structure_eV": {"SrBi2O6": 2.77, "SrSb2O6": 4.83}, "mixing_energy_meV_per_atom": 4.2, "interaction_parameter_eV_per_shared_site": 0.076, "formation_energy_eV_per_atom": -1.782, "density_g_per_cm3": 6.21, "volume_Å3_per_atom": 15.27, "volume_above_vegards_law_percent": 0.0, "mean_nearest_neighbour_distances_Å": {"Bi–O": 2.11, "Sb–O": 2.0}}, "structure": {"cell": {"a": 5.43, "c": 5.383}, "sites": [["Sr", "1a", 0, 0, 0], [{"Bi": 0.5, "Sb": 0.5}, "2d", "1/3", "2/3", 0.5], ["O", "6k", 0.3742, 0, 0.289]], "relaxed_in": "r²SCAN", "starting_structure": "one between the relaxed SrBi2O6 and SrSb2O6, both begun in the structure of SrBi2O6, which is a measured one from the Crystallography Open Database"}, "ground_state": {"method": "r²SCAN", "program": "dft", "energy_above_hull_meV_per_atom": 15}, "notes_on_the_results": {"notes": ["The gap with spin–orbit coupling is HSE06's, plus the 0.02 eV that the coupling adds to the end members' gaps in r²SCAN, in proportion.", "Among measured and predicted phases the hull is of SrSb2O6 (P-31m), Sr2Bi2O7 (Imma), BiO2 (C2/c) and solid O2 (C2/m), and lies 11 meV per atom below the end members in this structure, from which the mixing energy is taken.", "The structure is the supercell's average, in SrBi2O6's symmetry, and the atoms lie up to 0.16 Å from its sites. A learned potential took the relaxation's first steps, and DFT finished it.", "The formation energy is relative to fcc Sr (ferromagnetic in r²SCAN, unlike the real metal; the moments lower that metal by about 8 meV per Sr atom), rhombohedral Bi, rhombohedral Sb and O₂ molecules."]}, "run_times": {"this_property": ["r²SCAN single point, 3 runs (9 atoms): from 4 s (4×4×4 k-mesh) to 7 s (7×7×7 k-mesh) on 4 vCPUs, summing to 17 s.", "r²SCAN relaxation (9 atoms, 80 k-points, 4 steps): 18 s on 4 vCPUs (AMD EPYC 7R43).", "r²SCAN single point with band energies, 3 runs (9 atoms, 80 k-points): from 4 s (bands at 66 k-points) to 4 s (bands at 21 k-points) on 4 vCPUs, summing to 12 s.", "r²SCAN+SOC single point with band energies (9 atoms, 4×4×4 k-mesh, bands at 11 k-points): 18 s on 4 vCPUs (Intel Xeon Platinum 8259CL).", "The learned potential PET-MAD, first guess at the structure, which DFT may not use (9 atoms): 9 s on 4 vCPUs (Intel Xeon).", "r²SCAN single point, 4 runs (9 atoms): from 8 s (81 k-points, spin-polarised) to 11 s (112 k-points) on 4 vCPUs (Intel Xeon), summing to 38 s.", "r²SCAN relaxation (9 atoms, 81 k-points, 6 steps): 10 s on 4 vCPUs (Intel Xeon).", "r²SCAN relaxation (126 atoms, 2×2×2 k-mesh, 4 steps): 2.7 min on 16 vCPUs (Intel Xeon).", "r²SCAN single point with band energies, 5 runs (9 atoms): from 4 s (81 k-points, bands at 21 k-points) to 11 s (14 k-points, bands at 2 k-points) on 4 vCPUs, summing to 33 s.", "r²SCAN single point with band energies (126 atoms, 1 k-point, bands at 7 k-points): 57 s on 16 vCPUs (AMD EPYC).", "The learned potential PET-MAD, relaxations of the shaken end members, with the choice of their supercell (126 atoms): 59 s on 4 vCPUs (AMD EPYC).", "HSE06 single point with band energies, 4 runs (9 atoms, bands at 2 k-points): from 13 s (4×4×4 k-mesh) to 18 s (14 k-points) on 16 vCPUs (Intel Xeon), summing to 62 s.", "icet and the learned potential PET-MAD, search for a special quasirandom structure, and its relaxation to start DFT from (126 atoms): 60 s on 4 vCPUs (Intel Xeon).", "r²SCAN+SOC single point with band energies, 2 runs (9 atoms, 14 k-points, bands at 2 k-points): 22 to 24 s each on 4 vCPUs (Intel Xeon).", "HSE06 single point with unfolded bands (126 atoms, 1 k-point, bands at 2 k-points): 42 min on 16 vCPUs (Intel Xeon).", "Together these used 13 vCPU-hours.", "Of these, the runs added for a random alloy's supercell (methods run: r²SCAN, a learned potential, HSE06, r²SCAN+SOC) used 13 vCPU-hours.", "A calculation may also rest on runs that weren't added for it.", "Its runs, timed or not, include those on its pure end members."]}}